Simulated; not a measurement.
{"material": "amorphous Ga₀.₆Be₀.₄O₀.₇₉N₀.₃₄ on GaN", "family": "amorphous insulators on GaN and silicon carbide", "design": {"channel": "GaN", "host": "Ga", "guest": "Be", "share": 0.4, "nitrogen": 0.3}, "what": "one periodic stack of amorphous Ga₀.₆Be₀.₄O₀.₇₉N₀.₃₄ and GaN(0001), with two interfaces", "formula": "Be28Ga162H18N146O61", "method": "Quenched from the melt with the learned potential PET-MAD, and partly relaxed in r²SCAN with the channel's inner planes held. The barriers use this stack's line-up, HSE06 edges for the channel, and dielectric-dependent PBE0 edges for the vibrating glass. The channel is two mirrored halves, whose backs are capped with hydrogen and face each other across a gap.", "check_against_measurements": {"summary": "Barriers for holes were compared with 18 photoemission values from three groups, mostly of simple oxides on GaN. A change of insulator within one group's values was 0.63 eV off, against 1.03 eV for predicting no change, but among the metal oxides alone it was hardly better than predicting no change. Barriers for electrons failed the same check (1.6 eV off, no better than no change), and oxynitrides, the interface's own dipole and the other properties are unchecked.", "properties": {"barrier for holes": {"bar": "missed, with an error in a change of 0.63 eV, where 0.5 was allowed and predicting no change gives 1.03", "least_change_taken_as_resolved": "0.65 eV"}}, "failed": {"barrier for electrons": "an error in a change of 1.63 eV, against a bar of 0.50 and 1.60 for predicting no change"}}, "known_limit": "Against 12 measured cases on GaN and SiC, ten of this method's conduction edges were within about 0.8 eV, as often high as low. MgO's was about 3 eV too low, and that of an oxide of Al and Ti 1.5 eV too high. So a change in the barrier for electrons between insulators was no better than predicting none.", "caveats": ["By our own rule, a cell is partly crystallised if its cations' strongest Bragg peak is over half a perfect crystal's. Glassy ones have 0.15 to 0.4 of it, and some lie between.", "The hybrid's gaps of these glasses can miss those of real films by about 2 eV either way. Silica's is 9.9 eV against a measured 8.9 (Afanas'ev and Stesmans, 2000), and MgO's barriers on GaN are 2.3 eV for holes and 0.1 for electrons, against a measured 1.2 and 2.8 (Supardan and colleagues, 2019)."], "against_photoemission": "This very pair wasn't compared. In the check's Ga₂O₃ on GaN, the insulator's conduction edge over the channel's valence edge is 0.38 eV below one group's measured value, and the barrier for holes is within 0.1 eV of one group's measured value. Nitrogen moves the valence edge, and this design may miss by another amount.", "quench_ps": 13.8, "partly_crystallised": false, "strongest_bragg_peak_of_the_cations": 0.21, "barriers_ev": {"electrons": 0.408, "holes": 0.869}, "r2scan_gap_at_one_k_point_ev": 1.406, "largest_force_left_ev_angstrom": 0.036, "structure_from_learned_potential": {"lattice_angstrom": [[9.567, 5.524, 0.0], [-9.567, 5.524, 0.0], [0.0, 0.0, 47.959]], "sites_fractional": [["Ga", 0.995, 0.4983, 0.5871], ["Ga", 0.1659, 0.8295, 0.5885], ["Ga", 0.9999, 0.9939, 0.5852], ["Ga", 0.1664, 0.3246, 0.5809], ["Ga", 0.3273, 0.6565, 0.5849], ["Ga", 0.3341, 0.1644, 0.584], ["Ga", 0.4958, 0.4919, 0.5842], ["Ga", 0.6635, 0.8231, 0.5857], ["Ga", 0.4961, 0.9942, 0.5787], ["Ga", 0.6665, 0.3304, 0.5827], ["Ga", 0.8289, 0.6608, 0.586], ["Ga", 0.8226, 0.1499, 0.5849], ["N", 0.1629, 0.6614, 0.5727], ["N", 0.3313, 0.9968, 0.5708], ["N", 0.1655, 0.1572, 0.57], ["N", 0.3326, 0.4962, 0.5701], ["N", 0.496, 0.826, 0.5726], ["N", 0.4998, 0.3286, 0.5706], ["N", 0.6635, 0.6593, 0.5713], ["N", 0.8306, 0.9897, 0.5717], ["N", 0.6636, 0.1617, 0.5703], ["N", 0.8326, 0.498, 0.5712], ["N", 0.9971, 0.826, 0.5731], ["N", 0.9925, 0.3256, 0.5741], ["Ga", 0.1657, 0.6665, 0.5318], ["Ga", 0.3314, 0.9995, 0.5302], ["Ga", 0.1663, 0.1645, 0.53], ["Ga", 0.3343, 0.5003, 0.53], ["Ga", 0.4998, 0.8309, 0.5305], ["Ga", 0.4998, 0.333, 0.5303], ["Ga", 0.667, 0.6657, 0.531], ["Ga", 0.8334, 0.9984, 0.531], ["Ga", 0.6673, 0.1672, 0.5296], ["Ga", 0.8342, 0.5011, 0.5308], ["Ga", 0.9997, 0.8321, 0.5318], ["Ga", 0.9983, 0.3332, 0.5315], ["N", 0.0, 0.5, 0.5175], ["N", 0.1667, 0.8333, 0.5175], ["N", 0.0, 0.0, 0.5175], ["N", 0.1667, 0.3333, 0.5175], ["N", 0.3333, 0.6667, 0.5175], ["N", 0.3333, 0.1667, 0.5175], ["N", 0.5, 0.5, 0.5175], ["N", 0.6667, 0.8333, 0.5175], ["N", 0.5, 0.0, 0.5175], ["N", 0.6667, 0.3333, 0.5175], ["N", 0.8333, 0.6667, 0.5175], ["N", 0.8333, 0.1667, 0.5175], ["Ga", 0.0, 0.5, 0.4767], ["Ga", 0.1667, 0.8333, 0.4767], ["Ga", 0.0, 0.0, 0.4767], ["Ga", 0.1667, 0.3333, 0.4767], ["Ga", 0.3333, 0.6667, 0.4767], ["Ga", 0.3333, 0.1667, 0.4767], ["Ga", 0.5, 0.5, 0.4767], ["Ga", 0.6667, 0.8333, 0.4767], ["Ga", 0.5, 0.0, 0.4767], ["Ga", 0.6667, 0.3333, 0.4767], ["Ga", 0.8333, 0.6667, 0.4767], ["Ga", 0.8333, 0.1667, 0.4767], ["N", 0.1667, 0.6667, 0.4634], ["N", 0.3333, 1.0, 0.4634], ["N", 0.1667, 0.1667, 0.4634], ["N", 0.3333, 0.5, 0.4634], ["N", 0.5, 0.8333, 0.4634], ["N", 0.5, 0.3333, 0.4634], ["N", 0.6667, 0.6667, 0.4634], ["N", 0.8333, 1.0, 0.4634], ["N", 0.6667, 0.1667, 0.4634], ["N", 0.8333, 0.5, 0.4634], ["N", 0.0, 0.8333, 0.4634], ["N", 1.0, 0.3333, 0.4634], ["Ga", 0.1667, 0.6667, 0.4226], ["Ga", 0.3333, 1.0, 0.4226], ["Ga", 0.1667, 0.1667, 0.4226], ["Ga", 0.3333, 0.5, 0.4226], ["Ga", 0.5, 0.8333, 0.4226], ["Ga", 0.5, 0.3333, 0.4226], ["Ga", 0.6667, 0.6667, 0.4226], ["Ga", 0.8333, 1.0, 0.4226], ["Ga", 0.6667, 0.1667, 0.4226], ["Ga", 0.8333, 0.5, 0.4226], ["Ga", 0.0, 0.8333, 0.4226], ["Ga", 1.0, 0.3333, 0.4226], ["N", 0.0, 0.5, 0.4092], ["N", 0.1667, 0.8333, 0.4092], ["N", 0.0, 0.0, 0.4092], ["N", 0.1667, 0.3333, 0.4092], ["N", 0.3333, 0.6667, 0.4092], ["N", 0.3333, 0.1667, 0.4092], ["N", 0.5, 0.5, 0.4092], ["N", 0.6667, 0.8333, 0.4092], ["N", 0.5, 0.0, 0.4092], ["N", 0.6667, 0.3333, 0.4092], ["N", 0.8333, 0.6667, 0.4092], ["N", 0.8333, 0.1667, 0.4092], ["Ga", 0.0, 0.5, 0.3684], ["Ga", 0.1667, 0.8333, 0.3684], ["Ga", 0.0, 0.0, 0.3684], ["Ga", 0.1667, 0.3333, 0.3684], ["Ga", 0.3333, 0.6667, 0.3684], ["Ga", 0.3333, 0.1667, 0.3684], ["Ga", 0.5, 0.5, 0.3684], ["Ga", 0.6667, 0.8333, 0.3684], ["Ga", 0.5, 0.0, 0.3684], ["Ga", 0.6667, 0.3333, 0.3684], ["Ga", 0.8333, 0.6667, 0.3684], ["Ga", 0.8333, 0.1667, 0.3684], ["N", 0.1667, 0.6667, 0.3551], ["N", 0.3333, 1.0, 0.3551], ["N", 0.1667, 0.1667, 0.3551], ["N", 0.3333, 0.5, 0.3551], ["N", 0.5, 0.8333, 0.3551], ["N", 0.5, 0.3333, 0.3551], ["N", 0.6667, 0.6667, 0.3551], ["N", 0.8333, 1.0, 0.3551], ["N", 0.6667, 0.1667, 0.3551], ["N", 0.8333, 0.5, 0.3551], ["N", 0.0, 0.8333, 0.3551], ["N", 1.0, 0.3333, 0.3551], ["H", 0.3333, 1.0, 0.3338], ["H", 0.1667, 0.1667, 0.3338], ["H", 0.3333, 0.5, 0.3338], ["H", 0.5, 0.8333, 0.3338], ["H", 0.6667, 0.6667, 0.3338], ["H", 0.6667, 0.1667, 0.3338], ["H", 0.8333, 0.5, 0.3338], ["H", 0.0, 0.8333, 0.3338], ["H", 1.0, 0.3333, 0.3338], ["Ga", 0.0006, 0.5004, 0.001], ["Ga", 0.1633, 0.8375, 0.0022], ["Ga", 0.0014, 0.0033, 0.0014], ["Ga", 0.1706, 0.3349, 0.0002], ["Ga", 0.336, 0.6709, 0.0022], ["Ga", 0.3375, 0.1747, 0.9987], ["Ga", 0.5053, 0.5052, 0.9988], ["Ga", 0.6721, 0.839, 0.9989], ["Ga", 0.4987, 0.0069, 0.9986], ["Ga", 0.6718, 0.3341, 0.9972], ["Ga", 0.8336, 0.6689, 0.9997], ["Ga", 0.8371, 0.1646, 0.0012], ["N", 0.1669, 0.6697, 0.0137], ["N", 0.3334, 0.0059, 0.0133], ["N", 0.1706, 0.1701, 0.0132], ["N", 0.3374, 0.5041, 0.0133], ["N", 0.5028, 0.8407, 0.012], ["N", 0.5066, 0.3385, 0.0124], ["N", 0.6662, 0.6706, 0.0131], ["N", 0.8352, 0.0006, 0.0149], ["N", 0.6678, 0.1665, 0.0124], ["N", 0.8348, 0.5011, 0.0134], ["N", 0.9983, 0.8355, 0.0146], ["N", 0.004, 0.3344, 0.0139], ["Ga", 0.1662, 0.6666, 0.0545], ["Ga", 0.3339, 0.0016, 0.054], ["Ga", 0.1676, 0.1671, 0.054], ["Ga", 0.3344, 0.5003, 0.0541], ["Ga", 0.5014, 0.8352, 0.0536], ["Ga", 0.5016, 0.3343, 0.0532], ["Ga", 0.6664, 0.667, 0.0537], ["Ga", 0.8334, 0.9999, 0.0547], ["Ga", 0.6667, 0.1671, 0.0535], ["Ga", 0.8329, 0.4998, 0.0538], ["Ga", 0.999, 0.8331, 0.0547], ["Ga", 0.0008, 0.3333, 0.0543], ["N", 0.0, 0.5, 0.0675], ["N", 0.1667, 0.8333, 0.0675], ["N", 0.0, 0.0, 0.0675], ["N", 0.1667, 0.3333, 0.0675], ["N", 0.3333, 0.6667, 0.0675], ["N", 0.3333, 0.1667, 0.0675], ["N", 0.5, 0.5, 0.0675], ["N", 0.6667, 0.8333, 0.0675], ["N", 0.5, 0.0, 0.0675], ["N", 0.6667, 0.3333, 0.0675], ["N", 0.8333, 0.6667, 0.0675], ["N", 0.8333, 0.1667, 0.0675], ["Ga", 0.0, 0.5, 0.1083], ["Ga", 0.1667, 0.8333, 0.1083], ["Ga", 0.0, 0.0, 0.1083], ["Ga", 0.1667, 0.3333, 0.1083], ["Ga", 0.3333, 0.6667, 0.1083], ["Ga", 0.3333, 0.1667, 0.1083], ["Ga", 0.5, 0.5, 0.1083], ["Ga", 0.6667, 0.8333, 0.1083], ["Ga", 0.5, 0.0, 0.1083], ["Ga", 0.6667, 0.3333, 0.1083], ["Ga", 0.8333, 0.6667, 0.1083], ["Ga", 0.8333, 0.1667, 0.1083], ["N", 0.1667, 0.6667, 0.1217], ["N", 0.3333, 1.0, 0.1217], ["N", 0.1667, 0.1667, 0.1217], ["N", 0.3333, 0.5, 0.1217], ["N", 0.5, 0.8333, 0.1217], ["N", 0.5, 0.3333, 0.1217], ["N", 0.6667, 0.6667, 0.1217], ["N", 0.8333, 1.0, 0.1217], ["N", 0.6667, 0.1667, 0.1217], ["N", 0.8333, 0.5, 0.1217], ["N", 0.0, 0.8333, 0.1217], ["N", 1.0, 0.3333, 0.1217], ["Ga", 0.1667, 0.6667, 0.1625], ["Ga", 0.3333, 1.0, 0.1625], ["Ga", 0.1667, 0.1667, 0.1625], ["Ga", 0.3333, 0.5, 0.1625], ["Ga", 0.5, 0.8333, 0.1625], ["Ga", 0.5, 0.3333, 0.1625], ["Ga", 0.6667, 0.6667, 0.1625], ["Ga", 0.8333, 1.0, 0.1625], ["Ga", 0.6667, 0.1667, 0.1625], ["Ga", 0.8333, 0.5, 0.1625], ["Ga", 0.0, 0.8333, 0.1625], ["Ga", 1.0, 0.3333, 0.1625], ["N", 0.0, 0.5, 0.1758], ["N", 0.1667, 0.8333, 0.1758], ["N", 0.0, 0.0, 0.1758], ["N", 0.1667, 0.3333, 0.1758], ["N", 0.3333, 0.6667, 0.1758], ["N", 0.3333, 0.1667, 0.1758], ["N", 0.5, 0.5, 0.1758], ["N", 0.6667, 0.8333, 0.1758], ["N", 0.5, 0.0, 0.1758], ["N", 0.6667, 0.3333, 0.1758], ["N", 0.8333, 0.6667, 0.1758], ["N", 0.8333, 0.1667, 0.1758], ["Ga", 0.0, 0.5, 0.2166], ["Ga", 0.1667, 0.8333, 0.2166], ["Ga", 0.0, 0.0, 0.2166], ["Ga", 0.1667, 0.3333, 0.2166], ["Ga", 0.3333, 0.6667, 0.2166], ["Ga", 0.3333, 0.1667, 0.2166], ["Ga", 0.5, 0.5, 0.2166], ["Ga", 0.6667, 0.8333, 0.2166], ["Ga", 0.5, 0.0, 0.2166], ["Ga", 0.6667, 0.3333, 0.2166], ["Ga", 0.8333, 0.6667, 0.2166], ["Ga", 0.8333, 0.1667, 0.2166], ["N", 0.1667, 0.6667, 0.23], ["N", 0.3333, 1.0, 0.23], ["N", 0.1667, 0.1667, 0.23], ["N", 0.3333, 0.5, 0.23], ["N", 0.5, 0.8333, 0.23], ["N", 0.5, 0.3333, 0.23], ["N", 0.6667, 0.6667, 0.23], ["N", 0.8333, 1.0, 0.23], ["N", 0.6667, 0.1667, 0.23], ["N", 0.8333, 0.5, 0.23], ["N", 0.0, 0.8333, 0.23], ["N", 1.0, 0.3333, 0.23], ["H", 0.3333, 1.0, 0.2512], ["H", 0.1667, 0.1667, 0.2512], ["H", 0.3333, 0.5, 0.2512], ["H", 0.5, 0.8333, 0.2512], ["H", 0.6667, 0.6667, 0.2512], ["H", 0.6667, 0.1667, 0.2512], ["H", 0.8333, 0.5, 0.2512], ["H", 0.0, 0.8333, 0.2512], ["H", 1.0, 0.3333, 0.2512], ["N", 0.2156, 0.3648, 0.7586], ["Be", 0.3008, 0.0336, 0.6369], ["O", 0.3452, 0.2419, 0.8689], ["O", 0.5926, 0.2187, 0.874], ["Be", 0.2686, 0.5472, 0.764], ["N", 0.8975, 0.3031, 0.9094], ["O", 0.5764, 0.7054, 0.9181], ["O", 0.1391, 0.5514, 0.7803], ["O", 0.6198, 0.2955, 0.7242], ["Ga", 0.6942, 0.1823, 0.6405], ["N", 0.3819, 0.5578, 0.7954], ["O", 0.8297, 0.6749, 0.8575], ["O", 0.8358, 0.9595, 0.9184], ["O", 0.2127, 0.3602, 0.9614], ["Be", 0.7582, 0.8879, 0.7984], ["N", 0.6949, 0.329, 0.9578], ["O", 0.4971, 0.4942, 0.9599], ["Ga", 0.5468, 0.7316, 0.8815], ["O", 0.5085, 0.4795, 0.6226], ["O", 0.5042, 0.897, 0.6522], ["O", 0.7328, 0.0717, 0.6195], ["O", 0.7605, 0.5215, 0.9067], ["Ga", 0.8484, 0.3064, 0.9466], ["Be", 0.3018, 0.8195, 0.7409], ["N", 0.0258, 0.7154, 0.8091], ["Ga", 0.5285, 0.5117, 0.7943], ["O", 0.4247, 0.658, 0.6822], ["O", 0.6994, 0.572, 0.8103], ["N", 0.5026, 0.0853, 0.8192], ["Be", 0.9463, 0.9637, 0.8981], ["Be", 0.6687, 0.9146, 0.6428], ["N", 0.7917, 0.9627, 0.6674], ["Ga", 0.7837, 0.9656, 0.7053], ["O", 0.769, 0.8196, 0.7692], ["O", 0.803, 0.6333, 0.7273], ["O", 0.8227, 0.4734, 0.7734], ["Ga", 0.7528, 0.2196, 0.8868], ["Ga", 0.1615, 0.5623, 0.7068], ["Ga", 0.4652, 0.0039, 0.6801], ["N", 0.5987, 0.86, 0.813], ["O", 0.1922, 0.0502, 0.8153], ["N", 0.2114, 0.8778, 0.6248], ["N", 0.2894, 0.7487, 0.8309], ["Ga", 0.9919, 0.199, 0.8529], ["O", 0.2082, 0.321, 0.6179], ["Ga", 0.3783, 0.1399, 0.8015], ["O", 0.6434, 0.782, 0.6232], ["Be", 0.8994, 0.9741, 0.7613], ["O", 0.3017, 0.6036, 0.6227], ["Ga", 0.906, 0.6732, 0.8922], ["Be", 0.6999, 0.8358, 0.9321], ["O", 0.2577, 0.7931, 0.9131], ["O", 0.5238, 0.9014, 0.8709], ["Ga", 0.1996, 0.7262, 0.7955], ["Be", 0.1018, 0.3086, 0.6753], ["Be", 0.4958, 0.5555, 0.9308], ["O", 0.0484, 0.6353, 0.8786], ["Be", 0.8118, 0.4827, 0.634], ["N", 0.4327, 0.5798, 0.8596], ["O", 0.3551, 0.2072, 0.9598], ["Ga", 0.3674, 0.3477, 0.7449], ["Ga", 0.4621, 0.7701, 0.7174], ["O", 0.6465, 0.6368, 0.6664], ["Ga", 0.3507, 0.7182, 0.6545], ["Be", 0.4161, 0.1248, 0.9446], ["O", 0.0228, 0.0563, 0.8687], ["Be", 0.1581, 0.6469, 0.9007], ["Be", 0.8602, 0.0185, 0.9514], ["N", 0.6366, 0.7806, 0.7147], ["Ga", 0.5291, 0.9589, 0.7921], ["Ga", 0.1167, 0.7378, 0.846], ["N", 0.6375, 0.1698, 0.6755], ["N", 0.1299, 0.1769, 0.6677], ["O", 0.7266, 0.8425, 0.8655], ["Ga", 0.2822, 0.1671, 0.6847], ["Ga", 0.2422, 0.3624, 0.7983], ["Ga", 0.3267, 0.4086, 0.8789], ["O", 0.1549, 0.8425, 0.963], ["O", 0.7044, 0.8825, 0.9619], ["O", 0.3187, 0.6767, 0.9624], ["O", 0.646, 0.0809, 0.7636], ["Be", 0.8091, 0.1213, 0.76], ["N", 0.5532, 0.4929, 0.754], ["Ga", 0.6774, 0.6913, 0.7426], ["Ga", 0.5302, 0.1058, 0.7393], ["Ga", 0.0216, 0.8841, 0.8021], ["N", 0.3037, 0.017, 0.6711], ["Ga", 0.0848, 0.2342, 0.7315], ["Be", 0.4452, 0.1972, 0.8863], ["O", 0.3599, 0.1837, 0.623], ["Be", 0.0549, 0.382, 0.8978], ["Be", 0.5765, 0.6898, 0.6854], ["Be", 0.0675, 0.5293, 0.6501], ["O", 0.8702, 0.8787, 0.8199], ["Ga", 0.7016, 0.4568, 0.7455], ["O", 0.3861, 0.116, 0.7623], ["O", 0.97, 0.519, 0.6255], ["Be", 0.3498, 0.3484, 0.9489], ["O", 0.4611, 0.3218, 0.6711], ["Ga", 0.2127, 0.9279, 0.9015], ["N", 0.9865, 0.806, 0.6807], ["N", 0.2439, 0.1848, 0.7232], ["Ga", 0.4159, 0.6728, 0.8271], ["Ga", 0.9933, 0.7179, 0.7174], ["O", 0.0262, 0.0336, 0.6228], ["Be", 0.6281, 0.6315, 0.6336], ["O", 0.3763, 0.0968, 0.9121], ["O", 0.9233, 0.2814, 0.7687], ["N", 0.7965, 0.1611, 0.8508], ["O", 0.7918, 0.6236, 0.6249], ["O", 0.1022, 0.3662, 0.7045], ["O", 0.0965, 0.4061, 0.6528], ["N", 0.836, 0.6771, 0.961], ["O", 0.0122, 0.4723, 0.9624], ["N", 0.1695, 0.6612, 0.6715], ["Be", 0.4488, 0.3356, 0.6382], ["Be", 0.2141, 0.447, 0.6319], ["O", 0.1652, 0.5215, 0.9118], ["Be", 0.9565, 0.2071, 0.793], ["N", 0.2942, 0.6566, 0.7357], ["O", 0.4488, 0.0078, 0.9596], ["Ga", 0.3084, 0.8302, 0.9498], ["Be", 0.811, 0.7972, 0.8471], ["O", 0.7797, 0.4274, 0.831], ["Ga", 0.9758, 0.4628, 0.7607], ["O", 0.6989, 0.3305, 0.621], ["Ga", 0.6266, 0.3271, 0.6837], ["Ga", 0.193, 0.0768, 0.8543], ["Ga", 0.1818, 0.4996, 0.949], ["N", 0.0169, 0.8621, 0.908], ["N", 0.4444, 0.9381, 0.7179], ["O", 0.1625, 0.8423, 0.7351], ["O", 0.1267, 0.3402, 0.8745], ["O", 0.8529, 0.053, 0.7866], ["O", 0.7861, 0.4788, 0.6682], ["N", 0.8976, 0.0748, 0.734], ["Ga", 0.9876, 0.8393, 0.9479], ["Ga", 0.3978, 0.93, 0.8488], ["O", 0.9897, 0.997, 0.963], ["O", 0.3929, 0.3159, 0.8018], ["O", 0.0701, 0.2566, 0.8163], ["Be", 0.1404, 0.1811, 0.6337], ["Be", 0.7439, 0.5441, 0.8399], ["Ga", 0.1522, 0.8252, 0.6623], ["Ga", 0.6698, 0.2374, 0.8362], ["Ga", 0.6803, 0.9621, 0.8466], ["Be", 0.83, 0.5394, 0.8026], ["O", 0.3502, 0.8595, 0.774], ["O", 0.9969, 0.5463, 0.7249], ["O", 0.0436, 0.9695, 0.7669], ["O", 0.3791, 0.4205, 0.9161], ["Ga", 0.2023, 0.0229, 0.7451], ["N", 0.2328, 0.9311, 0.8624], ["Ga", 0.9691, 0.9936, 0.6617], ["Ga", 0.8205, 0.662, 0.6665], ["Ga", 0.7475, 0.5065, 0.9442], ["O", 0.8613, 0.1598, 0.9629]]}, "structure_after_r2scan": {"lattice_angstrom": [[9.567, 5.524, 0.0], [-9.567, 5.524, 0.0], [0.0, 0.0, 47.959]], "sites_fractional": [["Ga", 0.9956, 0.4995, 0.5873], ["Ga", 0.168, 0.8316, 0.5889], ["Ga", 0.0005, 0.9948, 0.5857], ["Ga", 0.1669, 0.3252, 0.5813], ["Ga", 0.3276, 0.6569, 0.5853], ["Ga", 0.3351, 0.1656, 0.5843], ["Ga", 0.4967, 0.4927, 0.5846], ["Ga", 0.6638, 0.824, 0.5861], ["Ga", 0.4967, 0.9947, 0.5795], ["Ga", 0.6673, 0.3309, 0.5833], ["Ga", 0.8295, 0.6616, 0.5864], ["Ga", 0.8227, 0.1507, 0.5852], ["N", 0.1638, 0.6625, 0.5728], ["N", 0.3325, 0.9982, 0.5709], ["N", 0.1661, 0.1579, 0.5702], ["N", 0.3333, 0.4965, 0.5703], ["N", 0.4963, 0.8264, 0.5727], ["N", 0.5009, 0.3299, 0.5708], ["N", 0.6641, 0.6602, 0.5715], ["N", 0.8311, 0.9907, 0.5719], ["N", 0.664, 0.1624, 0.5704], ["N", 0.8331, 0.4987, 0.5714], ["N", 0.998, 0.8269, 0.5733], ["N", 0.9932, 0.3264, 0.5741], ["Ga", 0.1658, 0.6666, 0.532], ["Ga", 0.3316, 0.9996, 0.5305], ["Ga", 0.1664, 0.1646, 0.5302], ["Ga", 0.3344, 0.5004, 0.5303], ["Ga", 0.4996, 0.831, 0.5308], ["Ga", 0.5, 0.3332, 0.5306], ["Ga", 0.667, 0.6657, 0.5312], ["Ga", 0.8335, 0.9984, 0.5312], ["Ga", 0.6671, 0.1673, 0.5299], ["Ga", 0.8341, 0.5012, 0.5311], ["Ga", 0.9997, 0.8321, 0.5321], ["Ga", 0.9983, 0.3333, 0.5317], ["N", 0.0, 0.5, 0.5175], ["N", 0.1667, 0.8333, 0.5175], ["N", 0.0, 0.0, 0.5175], ["N", 0.1667, 0.3333, 0.5175], ["N", 0.3333, 0.6667, 0.5175], ["N", 0.3333, 0.1667, 0.5175], ["N", 0.5, 0.5, 0.5175], ["N", 0.6667, 0.8333, 0.5175], ["N", 0.5, 0.0, 0.5175], ["N", 0.6667, 0.3333, 0.5175], ["N", 0.8333, 0.6667, 0.5175], ["N", 0.8333, 0.1667, 0.5175], ["Ga", 0.0, 0.5, 0.4767], ["Ga", 0.1667, 0.8333, 0.4767], ["Ga", 0.0, 0.0, 0.4767], ["Ga", 0.1667, 0.3333, 0.4767], ["Ga", 0.3333, 0.6667, 0.4767], ["Ga", 0.3333, 0.1667, 0.4767], ["Ga", 0.5, 0.5, 0.4767], ["Ga", 0.6667, 0.8333, 0.4767], ["Ga", 0.5, 0.0, 0.4767], ["Ga", 0.6667, 0.3333, 0.4767], ["Ga", 0.8333, 0.6667, 0.4767], ["Ga", 0.8333, 0.1667, 0.4767], ["N", 0.1667, 0.6667, 0.4634], ["N", 0.3333, 1.0, 0.4634], ["N", 0.1667, 0.1667, 0.4634], ["N", 0.3333, 0.5, 0.4634], ["N", 0.5, 0.8333, 0.4634], ["N", 0.5, 0.3333, 0.4634], ["N", 0.6667, 0.6667, 0.4634], ["N", 0.8333, 1.0, 0.4634], ["N", 0.6667, 0.1667, 0.4634], ["N", 0.8333, 0.5, 0.4634], ["N", 0.0, 0.8333, 0.4634], ["N", 1.0, 0.3333, 0.4634], ["Ga", 0.1667, 0.6667, 0.4226], ["Ga", 0.3333, 1.0, 0.4226], ["Ga", 0.1667, 0.1667, 0.4226], ["Ga", 0.3333, 0.5, 0.4226], ["Ga", 0.5, 0.8333, 0.4226], ["Ga", 0.5, 0.3333, 0.4226], ["Ga", 0.6667, 0.6667, 0.4226], ["Ga", 0.8333, 1.0, 0.4226], ["Ga", 0.6667, 0.1667, 0.4226], ["Ga", 0.8333, 0.5, 0.4226], ["Ga", 0.0, 0.8333, 0.4226], ["Ga", 1.0, 0.3333, 0.4226], ["N", 0.0, 0.5, 0.4092], ["N", 0.1667, 0.8333, 0.4092], ["N", 0.0, 0.0, 0.4092], ["N", 0.1667, 0.3333, 0.4092], ["N", 0.3333, 0.6667, 0.4092], ["N", 0.3333, 0.1667, 0.4092], ["N", 0.5, 0.5, 0.4092], ["N", 0.6667, 0.8333, 0.4092], ["N", 0.5, 0.0, 0.4092], ["N", 0.6667, 0.3333, 0.4092], ["N", 0.8333, 0.6667, 0.4092], ["N", 0.8333, 0.1667, 0.4092], ["Ga", 0.0, 0.5, 0.3684], ["Ga", 0.1667, 0.8333, 0.3684], ["Ga", 0.0, 0.0, 0.3684], ["Ga", 0.1667, 0.3333, 0.3684], ["Ga", 0.3333, 0.6667, 0.3684], ["Ga", 0.3333, 0.1667, 0.3684], ["Ga", 0.5, 0.5, 0.3684], ["Ga", 0.6667, 0.8333, 0.3684], ["Ga", 0.5, 0.0, 0.3684], ["Ga", 0.6667, 0.3333, 0.3684], ["Ga", 0.8333, 0.6667, 0.3684], ["Ga", 0.8333, 0.1667, 0.3684], ["N", 0.1667, 0.6667, 0.3551], ["N", 0.3333, 1.0, 0.3551], ["N", 0.1667, 0.1667, 0.3551], ["N", 0.3333, 0.5, 0.3551], ["N", 0.5, 0.8333, 0.3551], ["N", 0.5, 0.3333, 0.3551], ["N", 0.6667, 0.6667, 0.3551], ["N", 0.8333, 1.0, 0.3551], ["N", 0.6667, 0.1667, 0.3551], ["N", 0.8333, 0.5, 0.3551], ["N", 0.0, 0.8333, 0.3551], ["N", 1.0, 0.3333, 0.3551], ["H", 0.3333, 1.0, 0.3338], ["H", 0.1667, 0.1667, 0.3338], ["H", 0.3333, 0.5, 0.3338], ["H", 0.5, 0.8333, 0.3338], ["H", 0.6667, 0.6667, 0.3338], ["H", 0.6667, 0.1667, 0.3338], ["H", 0.8333, 0.5, 0.3338], ["H", 0.0, 0.8333, 0.3338], ["H", 1.0, 0.3333, 0.3338], ["Ga", 0.0006, 0.5016, 0.0011], ["Ga", 0.1636, 0.8392, 0.0022], ["Ga", 0.0015, 0.0048, 0.0015], ["Ga", 0.1707, 0.3368, 0.0001], ["Ga", 0.3359, 0.6726, 0.002], ["Ga", 0.3378, 0.1766, 0.9987], ["Ga", 0.5058, 0.5071, 0.9987], ["Ga", 0.6722, 0.8407, 0.999], ["Ga", 0.499, 0.0087, 0.9985], ["Ga", 0.6718, 0.336, 0.9974], ["Ga", 0.8345, 0.6705, 0.9999], ["Ga", 0.8374, 0.1664, 0.0011], ["N", 0.1672, 0.6714, 0.0137], ["N", 0.3339, 0.0076, 0.0133], ["N", 0.1709, 0.172, 0.0132], ["N", 0.3379, 0.5061, 0.0133], ["N", 0.5028, 0.8421, 0.012], ["N", 0.5065, 0.3401, 0.0125], ["N", 0.6669, 0.6724, 0.0131], ["N", 0.8354, 0.0024, 0.015], ["N", 0.6681, 0.168, 0.0124], ["N", 0.8352, 0.5024, 0.0135], ["N", 0.9992, 0.8376, 0.0147], ["N", 0.0044, 0.3357, 0.014], ["Ga", 0.1661, 0.6668, 0.0544], ["Ga", 0.334, 0.0018, 0.0539], ["Ga", 0.1677, 0.1674, 0.054], ["Ga", 0.3345, 0.5004, 0.054], ["Ga", 0.5014, 0.8356, 0.0535], ["Ga", 0.5016, 0.3346, 0.0532], ["Ga", 0.6664, 0.6673, 0.0536], ["Ga", 0.8334, 0.0, 0.0547], ["Ga", 0.6666, 0.1671, 0.0535], ["Ga", 0.8329, 0.4999, 0.0538], ["Ga", 0.9991, 0.8334, 0.0547], ["Ga", 0.0008, 0.3334, 0.0543], ["N", 0.0, 0.5, 0.0675], ["N", 0.1667, 0.8333, 0.0675], ["N", 0.0, 0.0, 0.0675], ["N", 0.1667, 0.3333, 0.0675], ["N", 0.3333, 0.6667, 0.0675], ["N", 0.3333, 0.1667, 0.0675], ["N", 0.5, 0.5, 0.0675], ["N", 0.6667, 0.8333, 0.0675], ["N", 0.5, 0.0, 0.0675], ["N", 0.6667, 0.3333, 0.0675], ["N", 0.8333, 0.6667, 0.0675], ["N", 0.8333, 0.1667, 0.0675], ["Ga", 0.0, 0.5, 0.1083], ["Ga", 0.1667, 0.8333, 0.1083], ["Ga", 0.0, 0.0, 0.1083], ["Ga", 0.1667, 0.3333, 0.1083], ["Ga", 0.3333, 0.6667, 0.1083], ["Ga", 0.3333, 0.1667, 0.1083], ["Ga", 0.5, 0.5, 0.1083], ["Ga", 0.6667, 0.8333, 0.1083], ["Ga", 0.5, 0.0, 0.1083], ["Ga", 0.6667, 0.3333, 0.1083], ["Ga", 0.8333, 0.6667, 0.1083], ["Ga", 0.8333, 0.1667, 0.1083], ["N", 0.1667, 0.6667, 0.1217], ["N", 0.3333, 1.0, 0.1217], ["N", 0.1667, 0.1667, 0.1217], ["N", 0.3333, 0.5, 0.1217], ["N", 0.5, 0.8333, 0.1217], ["N", 0.5, 0.3333, 0.1217], ["N", 0.6667, 0.6667, 0.1217], ["N", 0.8333, 1.0, 0.1217], ["N", 0.6667, 0.1667, 0.1217], ["N", 0.8333, 0.5, 0.1217], ["N", 0.0, 0.8333, 0.1217], ["N", 1.0, 0.3333, 0.1217], ["Ga", 0.1667, 0.6667, 0.1625], ["Ga", 0.3333, 1.0, 0.1625], ["Ga", 0.1667, 0.1667, 0.1625], ["Ga", 0.3333, 0.5, 0.1625], ["Ga", 0.5, 0.8333, 0.1625], ["Ga", 0.5, 0.3333, 0.1625], ["Ga", 0.6667, 0.6667, 0.1625], ["Ga", 0.8333, 1.0, 0.1625], ["Ga", 0.6667, 0.1667, 0.1625], ["Ga", 0.8333, 0.5, 0.1625], ["Ga", 0.0, 0.8333, 0.1625], ["Ga", 1.0, 0.3333, 0.1625], ["N", 0.0, 0.5, 0.1758], ["N", 0.1667, 0.8333, 0.1758], ["N", 0.0, 0.0, 0.1758], ["N", 0.1667, 0.3333, 0.1758], ["N", 0.3333, 0.6667, 0.1758], ["N", 0.3333, 0.1667, 0.1758], ["N", 0.5, 0.5, 0.1758], ["N", 0.6667, 0.8333, 0.1758], ["N", 0.5, 0.0, 0.1758], ["N", 0.6667, 0.3333, 0.1758], ["N", 0.8333, 0.6667, 0.1758], ["N", 0.8333, 0.1667, 0.1758], ["Ga", 0.0, 0.5, 0.2166], ["Ga", 0.1667, 0.8333, 0.2166], ["Ga", 0.0, 0.0, 0.2166], ["Ga", 0.1667, 0.3333, 0.2166], ["Ga", 0.3333, 0.6667, 0.2166], ["Ga", 0.3333, 0.1667, 0.2166], ["Ga", 0.5, 0.5, 0.2166], ["Ga", 0.6667, 0.8333, 0.2166], ["Ga", 0.5, 0.0, 0.2166], ["Ga", 0.6667, 0.3333, 0.2166], ["Ga", 0.8333, 0.6667, 0.2166], ["Ga", 0.8333, 0.1667, 0.2166], ["N", 0.1667, 0.6667, 0.23], ["N", 0.3333, 1.0, 0.23], ["N", 0.1667, 0.1667, 0.23], ["N", 0.3333, 0.5, 0.23], ["N", 0.5, 0.8333, 0.23], ["N", 0.5, 0.3333, 0.23], ["N", 0.6667, 0.6667, 0.23], ["N", 0.8333, 1.0, 0.23], ["N", 0.6667, 0.1667, 0.23], ["N", 0.8333, 0.5, 0.23], ["N", 0.0, 0.8333, 0.23], ["N", 1.0, 0.3333, 0.23], ["H", 0.3333, 1.0, 0.2512], ["H", 0.1667, 0.1667, 0.2512], ["H", 0.3333, 0.5, 0.2512], ["H", 0.5, 0.8333, 0.2512], ["H", 0.6667, 0.6667, 0.2512], ["H", 0.6667, 0.1667, 0.2512], ["H", 0.8333, 0.5, 0.2512], ["H", 0.0, 0.8333, 0.2512], ["H", 1.0, 0.3333, 0.2512], ["N", 0.2115, 0.3692, 0.759], ["Be", 0.304, 0.0367, 0.6371], ["O", 0.3411, 0.2472, 0.8692], ["O", 0.5891, 0.226, 0.8741], ["Be", 0.2633, 0.5518, 0.7644], ["N", 0.8936, 0.3084, 0.9093], ["O", 0.5735, 0.7102, 0.9183], ["O", 0.1341, 0.5568, 0.7807], ["O", 0.6171, 0.3004, 0.7243], ["Ga", 0.6963, 0.1847, 0.6412], ["N", 0.3772, 0.5628, 0.7957], ["O", 0.8266, 0.6826, 0.8577], ["O", 0.8335, 0.964, 0.9187], ["O", 0.2138, 0.3646, 0.9615], ["Be", 0.754, 0.8948, 0.7985], ["N", 0.6931, 0.3315, 0.958], ["O", 0.4997, 0.4975, 0.9598], ["Ga", 0.5425, 0.7381, 0.8817], ["O", 0.5091, 0.4812, 0.623], ["O", 0.5047, 0.8986, 0.6528], ["O", 0.7327, 0.0746, 0.6196], ["O", 0.7553, 0.5281, 0.9067], ["Ga", 0.8464, 0.309, 0.9465], ["Be", 0.2986, 0.8254, 0.7412], ["N", 0.0209, 0.7216, 0.8094], ["Ga", 0.5248, 0.5185, 0.7942], ["O", 0.4228, 0.6585, 0.6826], ["O", 0.6947, 0.5789, 0.8108], ["N", 0.4983, 0.0918, 0.8192], ["Be", 0.9438, 0.9684, 0.8982], ["Be", 0.6682, 0.9147, 0.6436], ["N", 0.7926, 0.9677, 0.6676], ["Ga", 0.7813, 0.9714, 0.7055], ["O", 0.7658, 0.8261, 0.7694], ["O", 0.8021, 0.64, 0.7274], ["O", 0.8179, 0.4803, 0.7736], ["Ga", 0.7492, 0.2261, 0.8866], ["Ga", 0.1585, 0.5651, 0.7073], ["Ga", 0.4651, 0.0067, 0.6805], ["N", 0.5944, 0.8656, 0.8131], ["O", 0.1882, 0.0566, 0.8154], ["N", 0.2183, 0.8801, 0.6252], ["N", 0.2854, 0.7555, 0.8309], ["Ga", 0.9873, 0.2034, 0.853], ["O", 0.2073, 0.3216, 0.6182], ["Ga", 0.3744, 0.1464, 0.8016], ["O", 0.6432, 0.7831, 0.6236], ["Be", 0.8956, 0.9803, 0.7615], ["O", 0.3022, 0.6048, 0.623], ["Ga", 0.9031, 0.6786, 0.8923], ["Be", 0.6973, 0.8405, 0.9321], ["O", 0.256, 0.7982, 0.9129], ["O", 0.5191, 0.9086, 0.871], ["Ga", 0.1947, 0.7322, 0.7955], ["Be", 0.1, 0.3108, 0.6756], ["Be", 0.4956, 0.5596, 0.9307], ["O", 0.0456, 0.6405, 0.8788], ["Be", 0.8128, 0.4846, 0.6342], ["N", 0.4261, 0.5864, 0.8601], ["O", 0.3551, 0.2111, 0.9601], ["Ga", 0.364, 0.3536, 0.745], ["Ga", 0.4582, 0.7726, 0.7177], ["O", 0.646, 0.6393, 0.6669], ["Ga", 0.3496, 0.7197, 0.655], ["Be", 0.4146, 0.1278, 0.9445], ["O", 0.0182, 0.0601, 0.8689], ["Be", 0.1572, 0.6525, 0.9004], ["Be", 0.8592, 0.021, 0.9516], ["N", 0.6342, 0.7865, 0.7148], ["Ga", 0.5243, 0.9646, 0.7923], ["Ga", 0.1127, 0.7445, 0.8461], ["N", 0.6387, 0.1727, 0.6762], ["N", 0.1279, 0.1788, 0.6679], ["O", 0.7222, 0.8492, 0.8657], ["Ga", 0.2812, 0.1707, 0.685], ["Ga", 0.2386, 0.3671, 0.7986], ["Ga", 0.3232, 0.4138, 0.8791], ["O", 0.1553, 0.8467, 0.9631], ["O", 0.7033, 0.885, 0.9622], ["O", 0.3163, 0.68, 0.9625], ["O", 0.6425, 0.0866, 0.7639], ["Be", 0.8056, 0.1277, 0.7603], ["N", 0.5504, 0.4998, 0.754], ["Ga", 0.6762, 0.6979, 0.7427], ["Ga", 0.5264, 0.1101, 0.7396], ["Ga", 0.0165, 0.8903, 0.8022], ["N", 0.3033, 0.0199, 0.6714], ["Ga", 0.0817, 0.2386, 0.7318], ["Be", 0.442, 0.2036, 0.8864], ["O", 0.3633, 0.1858, 0.6231], ["Be", 0.0513, 0.3865, 0.8978], ["Be", 0.5759, 0.6939, 0.6857], ["Be", 0.0677, 0.5313, 0.6504], ["O", 0.8656, 0.8854, 0.8202], ["Ga", 0.6979, 0.4629, 0.7454], ["O", 0.3834, 0.1234, 0.7624], ["O", 0.9704, 0.5198, 0.6255], ["Be", 0.3506, 0.3524, 0.9488], ["O", 0.4615, 0.3238, 0.6712], ["Ga", 0.2105, 0.9334, 0.9015], ["N", 0.986, 0.8125, 0.6804], ["N", 0.2412, 0.1905, 0.7233], ["Ga", 0.4109, 0.6788, 0.8271], ["Ga", 0.9917, 0.7228, 0.7174], ["O", 0.0275, 0.0332, 0.6233], ["Be", 0.6263, 0.6331, 0.6342], ["O", 0.3744, 0.1023, 0.9123], ["O", 0.9175, 0.2873, 0.7693], ["N", 0.7924, 0.1673, 0.8508], ["O", 0.793, 0.6251, 0.6251], ["O", 0.101, 0.3702, 0.7046], ["O", 0.0972, 0.4084, 0.6528], ["N", 0.8388, 0.6777, 0.9613], ["O", 0.0115, 0.4728, 0.9628], ["N", 0.1678, 0.6632, 0.6719], ["Be", 0.45, 0.337, 0.6385], ["Be", 0.2151, 0.4485, 0.6322], ["O", 0.162, 0.5259, 0.9117], ["Be", 0.952, 0.2141, 0.7935], ["N", 0.2903, 0.6619, 0.7362], ["O", 0.4484, 0.0115, 0.9596], ["Ga", 0.308, 0.8343, 0.9494], ["Be", 0.8069, 0.8044, 0.8473], ["O", 0.7754, 0.4344, 0.8313], ["Ga", 0.9709, 0.4684, 0.761], ["O", 0.7, 0.3322, 0.6214], ["Ga", 0.6275, 0.3305, 0.684], ["Ga", 0.1888, 0.0824, 0.8543], ["Ga", 0.1809, 0.5026, 0.9488], ["N", 0.0148, 0.8672, 0.9082], ["N", 0.4418, 0.9418, 0.7184], ["O", 0.1595, 0.8483, 0.7352], ["O", 0.1225, 0.3434, 0.8749], ["O", 0.8498, 0.0598, 0.7868], ["O", 0.7881, 0.4819, 0.6684], ["N", 0.8936, 0.0804, 0.7344], ["Ga", 0.9866, 0.8413, 0.9479], ["Ga", 0.3938, 0.9371, 0.8485], ["O", 0.9877, 0.9982, 0.9632], ["O", 0.3907, 0.3229, 0.8024], ["O", 0.0659, 0.2636, 0.8167], ["Be", 0.1367, 0.1821, 0.6341], ["Be", 0.7393, 0.5509, 0.8402], ["Ga", 0.1524, 0.8278, 0.6625], ["Ga", 0.6662, 0.2438, 0.836], ["Ga", 0.6754, 0.9679, 0.8466], ["Be", 0.8251, 0.5464, 0.8029], ["O", 0.3457, 0.8658, 0.7741], ["O", 0.9945, 0.5519, 0.7252], ["O", 0.0401, 0.976, 0.767], ["O", 0.3781, 0.425, 0.9162], ["Ga", 0.1994, 0.0291, 0.7453], ["N", 0.229, 0.9372, 0.8624], ["Ga", 0.9687, 0.992, 0.6627], ["Ga", 0.8205, 0.6645, 0.6666], ["Ga", 0.744, 0.5082, 0.9441], ["O", 0.8602, 0.1621, 0.963]]}, "definitions": "The barrier for holes is the channel's valence edge less the insulator's, and that for electrons is the insulator's conduction edge less the channel's. By our own rule, the glass's valence edge passes over one filled level for every 20 anions, which in oxides usually puts it 0.2 to 0.7 eV under the highest, and with nitrogen can put it further. Its conduction edge passes over up to as many empty levels that are spread over fewer than ten atoms.", "run_times": ["r²SCAN and HSE06 on the channel's crystal (4 atoms): 11 s on 16 vCPUs (Intel Xeon).", "melt, quench and vibrations of the glass with PET-MAD, 6 runs (139 atoms): 2,991 to 3,067 s each on 4 vCPUs (AMD EPYC).", "r²SCAN relaxation of the glass in the DFT code, 6 runs (139 atoms): 211 to 377 s each on 16 vCPUs (AMD EPYC, Intel Xeon).", "levels of the glass in the DFT code, once with HSE06 and twice with dielectric-dependent PBE0, 6 runs (139 atoms): 405 to 695 s each on 16 vCPUs (AMD EPYC, Intel Xeon).", "melt and quench of the insulator on the channel with PET-MAD, 10 runs (325 atoms): 793 to 2,318 s each on 16 vCPUs (AMD EPYC, Intel Xeon).", "r²SCAN relaxation of the stack in the DFT code, 10 runs (415 atoms): 409 to 897 s each on 16 vCPUs (AMD EPYC, Intel Xeon)."]}